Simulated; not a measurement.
{"formula": "CdGeN2", "space_group": "I-42d", "property": "point defect", "of": {"defect": "Cd vacancy"}, "method": {"name": "r²SCAN supercell at one k-point, searched from several starting structures in PBEsol, corrected for its size, and set against HSE06's band edges", "program": "VASP 6.6.1, with our DFT code for the band edges and the permittivity, and pydefect 0.10.1 for the correction", "known_error": "This sort of defect wasn't checked systematically, but donors' levels deeper than 0.1 eV were 0.4 eV from measured ones on average, and anion vacancies' 0.6 eV, and localised holes were up to 0.8 eV too deep; formation energies were 0.5 eV off for Schottky and Frenkel pairs, nearly all in halides, and a like calculation of neutral oxygen vacancies was 0.8 eV off."}, "notes": ["Charges from +4 to −2 were calculated, in a supercell of 64 atoms whose images lie 9.8 Å apart. There, at one mean-value k-point, away from Γ, VASP relaxed 25 defect structures with PBEsol, and then, with r²SCAN, the best at each charge that the defect held. A relaxation stops, often at its first step in the second functional, once it is predicted to gain under 4 meV more in the first or 8 meV in the second, and that gain is counted. One that runs out of steps may have up to 50 meV left. The size correction (after Kumagai and Oba) uses a static permittivity of 11.3 to 12.5 by axis.", "At a charge of 0 or above, the vacancy's holes can bond the anions around it in many ways. So further starting structures brought those anions together, or moved one towards the empty site. The most promising new structures, if any, were also relaxed in r²SCAN, and count where it finds them clearly lower. A still lower one isn't ruled out.", "Only the nearest neighbours are listed, so longer bonds may be left out.", "The remaining notes are on the crystal's structure and ground state.", "The gap in r²SCAN is typically 20 to 30% too narrow, by our tests."], "caution": "Some of these results are doubtful; see the notes after them.", "structure": {"cell": {"a": 4.92, "c": 8.624}, "sites": [["Cd", "4a", 0, 0, 0], ["Ge", "4b", 0, 0, 0.5], ["N", "8d", 0.3186, 0.25, 0.125]], "relaxed_in": "r²SCAN", "starting_structure": "a calculated one from the Materials Project"}, "values": {"host_band_gap_eV": 2.02, "stable_charges": null, "transition_levels": [{"charges": "0/-1", "above_valence_band_eV": null, "below_conduction_band_eV": null}, {"charges": "-1/-2", "above_valence_band_eV": 1.21, "below_conduction_band_eV": 0.81, "kind": "hole localised at the defect"}], "formation_energy_with_fermi_level_at_valence_band_top_eV": {"+4": 2.65, "+2": 3.14, "0": null, "-1": 5.31, "-2": 6.52}, "formation_energy_with_fermi_level_in_mid_gap_eV": 4.3, "growth_for_these_energies": {"chemical_potentials_from_elements_at_0_K_eV": {"Cd": 0.0}, "in_equilibrium_with": ["elemental Cd", "solid Ge₃N₄ from the Materials Project"]}, "unpaired_electrons": {"-1": 1, "-2": 0}}, "ground_state": {"method": "r²SCAN", "program": "our DFT code", "energy_above_hull_meV_per_atom": 10, "magnetic_order": "none"}, "notes_on_the_results": {"notes": ["Aligned by the mean electrostatic potential, HSE06's valence-band top lies 0.55 eV below r²SCAN's, and its conduction-band bottom 0.21 eV above r²SCAN's, whose gap is 1.27 eV with the supercell's settings. Unless it is said below, a deep level stays put while those edges move, so its depth changes by that edge's shift.", "The level (0/−1) isn't given: a further hole may well be held like the one before it, but this method can't show how deeply. At the level (−1/−2) the hole is localised on a single N (one with 1 Cd and 2 Ge neighbours). Its energy is taken from the orbital that it empties, in the distorted cell with that orbital filled, since r²SCAN would spread it out, and moves with the valence-band top from r²SCAN to HSE06.", "At a charge of −2, its 4 nearest N (at first 2.27 Å away) move about 0.05 Å outwards. At a charge of +2, one N atom nearby moves 2.4 Å, into the empty site, and then has 1 N at 1.14 Å. At a charge of +4, one N atom nearby moves 2.9 Å, into the empty site, and then has 2 N at 1.29 to 1.37 Å, while one other N atom moves 2.4 Å, and 4 atoms have between them formed 3 N–N bonds of 1.29 to 1.45 Å. At a charge of −1 the defect has the localised hole. 64% of its orbital is on one N, with 8% on another N nearby. The first N's 2 bonds to Ge, of 1.82 Å, lengthen by 0.06 Å, and its bond to Cd, of 2.18 Å, lengthens by 0.05 Å.", "By these energies the crystal can't form from N₂ at 1000 K and 1 bar (−1.03 eV for N), so the growth that needs the least of that gas is taken, whether or not it is the best.", "The following capture's numbers are only for information, and aren't settled, since the energy of one of its two charges isn't. At a charge of +1 the defect can capture a hole from the valence-band top, which frees 1.18 eV. The atoms then move, by 3.3 amu^½ Å in mass-weighted distance, and give 0.68 eV to phonons, so the emission peaks at 0.50 eV. Of that relaxation, 0.12 eV is the correction for the cell's size, mostly for the ions' polarisation beyond it. The motion and its forces are only those within the cell. By the forces that set off that motion, the phonons' mean energy is 59 meV, and so the Huang–Rhys factor is 12. That makes the band 0.47 eV wide at half its height in the cold, and 0.52 eV at 300 K. The two states' parabolas cross 0.09 eV up, which is the classical barrier to capture without light. Any error in HSE06's gap passes into these energies. This capture is at the level (+2/+1), 1.18 eV above the valence-band top and 0.84 eV below the conduction-band bottom. That isn't among the levels above, since the state at a charge of +1 misses being stable by 0.46 eV where it comes nearest. In that state, with one unpaired electron and 58% of the atoms' spin on one N, one N atom nearby moves 2.5 Å, into the empty site, and then has 1 N at 1.20 Å.", "These further numbers aren't settled. A state at a charge of +3 isn't counted, since this method can't put a further, loosely held hole on the same footing as the trapped first one. If it is counted, then by r²SCAN's own states, at +4, +3, +2, +1, 0, −1 and −2, without the trapped one, (0/−1) lies 0.65 eV inside the valence band, (+4/+3) lies 0.10 eV above the valence-band top, (+3/+2) lies 0.39 eV above the valence-band top and (+2/−2) lies 0.84 eV above the valence-band top. A carrier in a wide orbital is counted from its band edge there, and moves with it from r²SCAN to HSE06. The energy of so spread a hole depends on the cell. At its one k-point, the perfect crystal's highest filled level lies 0.11 eV below the valence-band top.", "With the Fermi level at the valence-band top, Ge on Cd's site and a distant vacancy of Ge together cost 3.2 eV less, so there this vacancy may turn into such a pair. With the Fermi level at the valence-band top, N on Cd's site and a distant vacancy of N together cost 0.7 eV less, so there this vacancy may turn into such a pair. Whether a charge more positive than 0 is stable isn't known, since that turns on an energy that this method can't give.", "These numbers aren't settled, and are only for information. The charges that came out stable are +4, +2, −1 and −2. With the Fermi level at the valence-band top, the formation energy came out at 4.33 eV at a charge of +1 and 5.26 eV or less at 0. A bound isn't a run's energy, but that of the next charge with a weakly bound carrier added. Counted from the valence-band top, the runs put the level (+4/+2) at 0.25 eV and the level (+2/−1) at 0.72 eV.", "The remaining notes are on the crystal's structure and ground state.", "The crystal lies 10 meV per atom above another structure of this formula, one from the Materials Project in space group Pna2_1."]}, "run_times": {"this_property": ["Our DFT code, r²SCAN single point (8 atoms, 5×5×5 k-mesh): 8 s on 4 vCPUs (AMD EPYC).", "Our DFT code, HSE06 single point with band energies (8 atoms, 128 k-points, bands at 1 k-point): 18 s on 16 vCPUs (AMD EPYC).", "Our DFT code, r²SCAN single point with band energies (8 atoms, 6×6×6 k-mesh, bands at 4 k-points): 10 s on 4 vCPUs (AMD EPYC).", "Our DFT code, r²SCAN DFPT Γ-point phonons, permittivity and Born charges with their ground state (8 atoms, 200 k-points, 600-point k-mesh for the density and further k-points of its own for the field's response): 42 s on 16 vCPUs (AMD EPYC).", "pydefect, finite-size charge corrections, 33 runs: 2 to 3 s each on 4 vCPUs (AMD EPYC), summing to 79 s.", "Its runs, timed or not, include those on the perfect crystal, and any on an element, but not those behind its hull of competing phases."]}}